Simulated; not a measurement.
{"formula": "ZnFeSnO4", "space_group": "P4_122", "property": "orbital make-up of the electronic states", "method": {"name": "r²SCAN+U (U = 2.5 eV on Fe), with Löwdin's projections of the states", "program": "our DFT code", "known_error": "In our tests on eleven compounds of Cr to Ni, VASP's U, which acts on other orbitals than our DFT code's, gave the d states 1 to 9 points more of the valence edge, in one made the lowest empty state another band's, and moved the d states' centre up by up to 0.4 eV and the anion's p down by up to 0.6 in the five where those were compared, while another choice of orbitals often changes a share by 10 to 60% of itself."}, "notes": ["Our DFT code projects the states on free atoms' orbitals, made orthogonal by Löwdin's method, and our own script averages over energy, so counts and shares are approximate.", "A shell's centre is the mean energy of the middle 80% of its filled states, over all its element's atoms, and its marks are the means around their 10% and 90% points. Its count includes its share of the bonds, so a formally empty shell has one too.", "What a shell has below the lowest energy that is counted, as in the 2s bands of N, O and F, is left out, so its count can be short.", "In our tests against measurement (in arXiv:1505.05245 and arXiv:2007.11150), r²SCAN put the d states of Zn and Cd 1.6 to 3.2 eV too high.", "Energies are from the valence-band top, and states are counted down to −12 eV, or −17 for Zn 3d and Sn 5s. A shell may have gaps between its marks, so its centre is a mean and needn't be a level. Weight in a distant band can pull a mark far out, and the centre too.", "The U lowers the filled states of the shell that it acts on and raises the empty ones, so these figures depend on its size.", "The shares of the highest filled and the lowest empty state are means over any states that are degenerate with them. Those within 0.3 eV can differ, since a flatter band nearby can outweigh that state.", "These states are calculated without spin–orbit coupling, which would split Sn 5p.", "The remaining notes are on the crystal's structure and ground state.", "In our tests on oxides, the gap in r²SCAN with a U missed measured ones by 0.5 eV on average, and was about as often too wide as too narrow.", "r²SCAN+U can choose the wrong magnetic order, or give one to a crystal that really has none."], "caution": "Some of these results are doubtful; see the notes after them.", "structure": {"cell": {"a": 6.199, "c": 8.56}, "sites": [["Zn", "4c", 0.256, 0.256, 0.375], ["Fe", "4a", 0, 0.2301, 0], ["Sn", "4b", 0.5, 0.234, 0], ["O", "8d", 0.0082, 0.2598, 0.7544], ["O", "8d", 0.2605, 0.4761, 0.9912]], "relaxed_in": "r²SCAN+U (U = 2.5 eV on Fe)", "starting_structure": "a calculated one from the Open Quantum Materials Database"}, "values": {"filled_shells": {"Zn 3d": {"electrons_per_atom": 9.9, "centre_eV": -5.87, "lower_mark_eV": -6.8, "upper_mark_eV": -3.8}, "Fe 3d": {"electrons_per_atom": 6.2, "centre_eV": -3.24, "lower_mark_eV": -5.9, "upper_mark_eV": -0.2}, "Sn 5s": {"electrons_per_atom": 0.6, "centre_eV": -8.07, "lower_mark_eV": -8.7, "upper_mark_eV": -5.2}, "Sn 5p": {"electrons_per_atom": 0.9, "centre_eV": -5.71, "lower_mark_eV": -7.2, "upper_mark_eV": -3.6}, "O 2p": {"electrons_per_atom": 5.2, "centre_eV": -4.28, "lower_mark_eV": -7.1, "upper_mark_eV": -2.2}}, "shares_within_0.3_eV_of_the_valence_band_top_percent": {"Fe 3d": 90, "O 2p": 7, "Sn 5s": 1, "the rest": 2}, "shares_within_0.3_eV_of_the_conduction_band_bottom_percent": {"Sn 5s": 20, "O 2p": 11, "Sn 5p": 1, "the rest": 69}, "shares_of_the_highest_filled_state_percent": {"Fe 3d": 90, "O 2p": 8, "the rest": 1}, "shares_of_the_lowest_empty_state_percent": {"Sn 5s": 20, "O 2p": 6, "the rest": 74}}, "ground_state": {"method": "r²SCAN+U", "program": "our DFT code", "energy_above_hull_meV_per_atom": 0, "magnetic_order": "antiferromagnetic"}, "notes_on_the_results": {"notes": ["The rest of the states lies in shells that aren't named, such as most elements' outer s, or in no orbital, as between the atoms. At the conduction-band bottom it is so large that the named shells are a poor description. Most metals' empty p shells aren't projected on, so their neighbours' counts and shares take in part of that weight.", "The remaining notes are on the crystal's structure and ground state.", "The lowest calculated mixture of competing phases rests on the fitted energy of Fe, with which that metal's compounds are usually off by 0.1 eV for each of its atoms, and seldom by over 0.3. Alloys and other metal-rich compounds of Fe are left out in r²SCAN+U, and one of them might lower the mixture.", "The electrons with a U may settle in several states, and this is the lowest that a search found in this cell."]}, "run_times": {"this_property": ["Our DFT code, r²SCAN+U single point with density of states (56 atoms, 4×4×4 k-mesh, 7×7×7 k-mesh for the density of states, spin-polarised): 6.4 min on 16 vCPUs (AMD EPYC)."]}}